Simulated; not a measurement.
{"series": "β-Hydride elimination from iBu in Zr(iBu)Z3, in the gas", "what_changes": "the ligand Z, which stays", "about": "These values are gathered from the members' own records, and the series may have further members that aren't given here. A pair of members is compared in the methods that have both. The methods disagree on it if two put it in opposite orders, each by more than any stated margin, and it's otherwise too close to tell if one is within that margin. Signs are counted likewise. A percentage is null where the mean size is within the margin. Agreement between methods doesn't show that they're right.", "quantities": [{"quantity": "the reaction's enthalpy at 298 K, in kJ/mol", "methods_and_checks": ["Single points, in Gaussian bases, on PBE0-D3(BJ) structures, with shared vibrational and spin–orbit terms. CCSD(T) is in a triple-zeta basis, with MP2's correction to quadruple zeta. A member may never have been made. The check that follows covers only the members that are marked as within it. On 16 measured enthalpies of reductive elimination (of H2, CH4, SiH4 or a halogen, mostly from groups 13 and 14), ωB97M-V is off by a mean of 11 kJ/mol (3.7%), and passes the marks that were set beforehand."], "members": [{"member": "Zr(iBu)4 (Z = iBu, isobutyl)", "ωB97M-V": 103.0, "PBE0-D3(BJ)": 106.4, "r²SCAN-D4": 101.9, "ωB97M(2)": 100.8}, {"member": "Zr(iBu)Cl3 (Z = Cl)", "ωB97M-V": 123.7, "PBE0-D3(BJ)": 135.8, "r²SCAN-D4": 129.7, "ωB97M(2)": 128.9, "CCSD(T)": 126.1}, {"member": "Zr(iBu)(NMe2)3 (Z = NMe2, dimethylamido)", "ωB97M-V": 98.1, "PBE0-D3(BJ)": 108.2, "r²SCAN-D4": 99.9, "ωB97M(2)": 100.2, "CCSD(T)": 100.0}, {"member": "Zr(iBu)(OMe)3 (Z = OMe, methoxo)", "ωB97M-V": 98.1, "PBE0-D3(BJ)": 108.7, "r²SCAN-D4": 102.3, "ωB97M(2)": 100.8, "CCSD(T)": 101.4}], "agreement": {"margin": 4.0, "all methods": {"on_each_member's_sign": {"agree": 4, "disagree": 0}, "on_each_pair's_order": {"agree": 3, "disagree": 0, "too_close_to_tell": 3}}, "PBE0-D3(BJ) against ωB97M-V": {"on_each_member's_sign": {"agree": 4, "disagree": 0}, "on_each_pair's_order": {"agree": 3, "disagree": 0, "too_close_to_tell": 3}, "mean_difference": 9.05, "mean_absolute_difference_as_percent_of_the_mean_size": 8.6, "mean_absolute_difference_in_changes_between_members_as_percent_of_their_mean_size": 32.6}, "r²SCAN-D4 against ωB97M-V": {"on_each_member's_sign": {"agree": 4, "disagree": 0}, "on_each_pair's_order": {"agree": 3, "disagree": 0, "too_close_to_tell": 3}, "mean_difference": 2.73, "mean_absolute_difference_as_percent_of_the_mean_size": 3.1, "mean_absolute_difference_in_changes_between_members_as_percent_of_their_mean_size": 29.0}, "ωB97M(2) against ωB97M-V": {"on_each_member's_sign": {"agree": 4, "disagree": 0}, "on_each_pair's_order": {"agree": 3, "disagree": 0, "too_close_to_tell": 3}, "mean_difference": 1.95, "mean_absolute_difference_as_percent_of_the_mean_size": 2.9, "mean_absolute_difference_in_changes_between_members_as_percent_of_their_mean_size": 27.9}, "CCSD(T) against ωB97M-V": {"on_each_member's_sign": {"agree": 3, "disagree": 0}, "on_each_pair's_order": {"agree": 2, "disagree": 0, "too_close_to_tell": 1}, "mean_difference": 2.53, "mean_absolute_difference_as_percent_of_the_mean_size": 2.4, "mean_absolute_difference_in_changes_between_members_as_percent_of_their_mean_size": 5.5}}}, {"quantity": "the saddle point's enthalpy over the separate reactants at 298 K, in kJ/mol", "methods_and_checks": ["Single points, in Gaussian bases, on PBE0-D3(BJ) structures, with shared vibrational and spin–orbit terms. CCSD(T) is in a triple-zeta basis, with MP2's correction to quadruple zeta. A member may never have been made. The check that follows covers only the members that are marked as within it. A check on 9 measured activation energies (of β-hydride elimination from alkyls of B, Al and Ga, and of the decay of SiH4, Si2H6 and GeH4) missed its marks, as only 5 gave a saddle in PBE0. With ωB97M-V added for such saddles, 9 of the same cases give one, and ωB97M-V is off by a mean of 10 kJ/mol (6.3%), and most on Si2H6, whose saddle lies under its products. Its changes between like molecules are 83% off, and too few are clear for a verdict."], "members": [{"member": "Zr(iBu)4 (Z = iBu, isobutyl)", "note": "In enthalpy the saddle lies below the separate products, so parting those takes more than this barrier.", "ωB97M-V": 93.6, "PBE0-D3(BJ)": 99.0, "r²SCAN-D4": 92.2, "ωB97M(2)": 95.8}, {"member": "Zr(iBu)Cl3 (Z = Cl)", "note": "In enthalpy the saddle lies below the separate products, so parting those takes more than this barrier.", "ωB97M-V": 96.4, "PBE0-D3(BJ)": 98.3, "r²SCAN-D4": 93.7, "ωB97M(2)": 99.8, "CCSD(T)": 99.5}, {"member": "Zr(iBu)(NMe2)3 (Z = NMe2, dimethylamido)", "ωB97M-V": 119.9, "PBE0-D3(BJ)": 119.1, "r²SCAN-D4": 112.4, "ωB97M(2)": 121.6, "CCSD(T)": 121.4}], "agreement": {"margin": 4.0, "all methods": {"on_each_member's_sign": {"agree": 3, "disagree": 0}, "on_each_pair's_order": {"agree": 2, "disagree": 0, "too_close_to_tell": 1}}, "PBE0-D3(BJ) against ωB97M-V": {"on_each_member's_sign": {"agree": 3, "disagree": 0}, "on_each_pair's_order": {"agree": 2, "disagree": 0, "too_close_to_tell": 1}, "mean_difference": 2.17, "mean_absolute_difference_as_percent_of_the_mean_size": 2.6, "mean_absolute_difference_in_changes_between_members_as_percent_of_their_mean_size": 23.6}, "r²SCAN-D4 against ωB97M-V": {"on_each_member's_sign": {"agree": 3, "disagree": 0}, "on_each_pair's_order": {"agree": 2, "disagree": 0, "too_close_to_tell": 1}, "mean_difference": -3.87, "mean_absolute_difference_as_percent_of_the_mean_size": 3.7, "mean_absolute_difference_in_changes_between_members_as_percent_of_their_mean_size": 23.2}, "ωB97M(2) against ωB97M-V": {"on_each_member's_sign": {"agree": 3, "disagree": 0}, "on_each_pair's_order": {"agree": 2, "disagree": 0, "too_close_to_tell": 1}, "mean_difference": 2.43, "mean_absolute_difference_as_percent_of_the_mean_size": 2.4, "mean_absolute_difference_in_changes_between_members_as_percent_of_their_mean_size": 6.5}, "CCSD(T) against ωB97M-V": {"on_each_member's_sign": {"agree": 2, "disagree": 0}, "on_each_pair's_order": {"agree": 1, "disagree": 0}, "mean_difference": 2.3, "mean_absolute_difference_as_percent_of_the_mean_size": 2.1, "mean_absolute_difference_in_changes_between_members_as_percent_of_their_mean_size": 6.8}}}]}